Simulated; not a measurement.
{"kind": "a ferroelectric domain wall in a random alloy", "material": "Al₀.₉₁₇Y₀.₀₈₃N", "phase": "wurtzite (P6₃mc), whose non-polar parent has flat hexagonal layers. That phase is assumed, and needn't be the stable one, nor switch in practice", "condition": "on its own relaxed lattice", "wall": "180° wall on (10-10), the zigzag inversion boundary IDB*", "method": "Plane-wave PAW DFT at 0 K, with no applied field and no zero-point energy, in the DFT code, whose builds are named with the runs below. The main method is r²SCAN+rVV10, on whose forces the structures were relaxed. The periodic cell has 216 sites and two walls, and is 25 Å long. It holds one random arrangement (number 1), with the guests spread evenly over the planes, and its lattice is the single domain's, relaxed in the host's shape. The wall's energy is the mean of four walls, from two cells in which the domains have changed places, so that the alloy's local preference for either domain cancels. One wall was then put at four places, 2.7 Å apart, which climbing elastic bands join, with the wall held flat, so that all the rows of atoms in one plane reverse together. A wall that moves row by row meets lower barriers. The learned potential PET-MAD proposed starts and steps. It relaxed 6 shaken copies of each single domain, 11 of each place of the wall and several starting paths for each band, and DFT tried the lowest. A copy of a single domain in which a row had reversed wasn't counted, though in a rich alloy one can be lower. The values in r²SCAN, PBEsol, LDA and HSE06 are single points on the main method's structures, stretched as each one's lattice of the pure host is, which tend to agree better than separate relaxations would. In a rich alloy the pure host's stretch leaves the other methods under stress. The DFT code's energies are on a shifted 2×2×1 k-mesh, at a cutoff of 540 eV (510 in HSE06). Its search for lower electronic states was on for each of those points, which were closed shells, without spin.", "numerical_checks": "One arrangement in a small cell is only a sample. Along one series of AlScN the wall's energy strayed from a smooth trend by up to about 20%. Barriers hold only for the cell that is named, since in AlN eight lone defects' effects on one changed by 100% of their mean size, on average, in a cell of twice the area.", "series": ["The 180° wall on (10-10), the zigzag inversion boundary IDB*, in AlN alloyed with Y, in arrangement 1, changing the share of its Al that is replaced", "The 180° wall on (10-10), the zigzag inversion boundary IDB*, in AlN with about 8% of its Al replaced, in arrangement 1, changing the guests"], "lab_check": "No measured barrier or binding energy was found, nor any directly measured wall energy, so those are unchecked. The main method met five of six marks on walls' structure and gap, which were set beforehand. At GaN's (10-10) wall one domain's Ga layers lie 7.5 pm along c from the other's N layers, against a measured 8 ± 1 (7% less), and the wall expands by 4.7 pm, against 0 ± 4, which is the miss (1.7% of the planes' spacing; Labat et al., doi:10.1021/acsnano.5b03857). That plane is lower than (11-20), as is seen. The gap there is unchanged within 0.4%, where luminescence suggests a fall of 0.55% (arXiv:1607.04036). That met its mark only barely, so small changes of a gap shouldn't be trusted. In GaN with 31% Sc, the steps between facing columns are 2% larger for the metals, and 15% smaller for N, than those imaged in a film that its authors modelled at that share (arXiv:2312.08645).", "wall_energy_mJ_per_m2": {"r²SCAN+rVV10": 185, "r²SCAN": 175, "PBEsol": 181, "LDA": 191, "HSE06": 175}, "mean_barrier_of_the_three_steps_in_both_directions_mJ_per_m2": {"r²SCAN+rVV10": 530, "r²SCAN": 529, "PBEsol": 481, "LDA": 505, "HSE06": 524}, "agreement": "The methods agree on the sign of the wall's energy, and span 8% of the largest value. The methods agree on the sign of the mean barrier to one step of the wall, and span 9% of the largest value.", "frame": "The wall lies in the xy plane, with the domain A above it and B below, and a step moves it upwards, so that B grows. From the non-polar parent, A's cations are shifted against its anions towards +x, and B's towards −x, and at a 90° wall both towards +z as well. A row is a line of atoms along x.", "steps": [{"band": 1, "cations_in_the_rows_that_reverse": {"Al": 11, "Y": 1}, "barrier_upwards_and_downwards_eV": {"r²SCAN+rVV10": [2.836, 3.509], "r²SCAN": [2.854, 3.515], "PBEsol": [2.589, 3.203], "LDA": [2.678, 3.318], "HSE06": [2.815, 3.479]}}, {"band": 2, "cations_in_the_rows_that_reverse": {"Al": 11, "Y": 1}, "barrier_upwards_and_downwards_eV": {"r²SCAN+rVV10": [3.026, 3.14], "r²SCAN": [3.028, 3.141], "PBEsol": [2.761, 2.856], "LDA": [2.855, 2.956], "HSE06": [2.989, 3.095]}}, {"band": 3, "cations_in_the_rows_that_reverse": {"Al": 11, "Y": 1}, "barrier_upwards_and_downwards_eV": {"r²SCAN+rVV10": [3.389, 3.049], "r²SCAN": [3.389, 3.05], "PBEsol": [3.09, 2.781], "LDA": [3.2, 2.88], "HSE06": [3.35, 3.014]}}], "in_r²SCAN+rVV10": {"lattice_Å": {"a": 3.163, "c": 5.032}, "shift_between_the_domains_as_a_share_of_the_pure_host's": 0.996, "wall's_area_in_the_cell_Å2": 95.5, "pure_host's_wall_energy_mJ_per_m2": 257, "bonds_and_charges": {"about": "An ion's neighbours are the counter-ions within 1.27 times the mean of its three shortest bonds.", "in_a_single_domain": {"Al": {"ions_by_number_of_neighbours": {"4": 99}, "shortest_mean_longest_bond_Å": [1.835, 1.901, 2.011], "least_and_most_Bader_charge": [2.49, 2.5]}, "N": {"least_and_most_Bader_charge": [-2.5, -2.2]}, "Y": {"ions_by_number_of_neighbours": {"4": 9}, "shortest_mean_longest_bond_Å": [2.146, 2.184, 2.228], "least_and_most_Bader_charge": [1.96, 1.98]}}, "within_2.9_Å_of_the_walls": {"Al": {"ions_by_number_of_neighbours": {"4": 44}, "shortest_mean_longest_bond_Å": [1.83, 1.896, 2.048], "least_and_most_Bader_charge": [2.49, 2.5]}, "N": {"least_and_most_Bader_charge": [-2.51, -2.35]}, "Y": {"ions_by_number_of_neighbours": {"4": 2, "5": 2}, "shortest_mean_longest_bond_Å": [2.14, 2.248, 2.721], "least_and_most_Bader_charge": [1.98, 1.99]}}}}, "gap_on_the_k-mesh,_which_misses_Γ,_in_a_single_domain_and_with_the_walls_eV": {"r²SCAN+rVV10": [4.79, 4.56], "HSE06": [5.61, 5.39]}, "structure_in_r²SCAN+rVV10": {"about": "The atoms within 2.9 Å of the plane where the domains were joined, in Å.", "cell": [[10.064, 0.0, 0.0], [0.0, 9.49, 0.0], [0.091, 1.582, 24.697]], "atoms": ["Al -0.327 6.224 -1.892", "N 2.719 6.312 -1.878", "Al -0.336 0.092 -1.884", "N 2.699 -0.020 -1.736", "Al -0.381 3.184 -1.831", "N 2.773 3.214 -1.813", "Al 4.647 6.300 -1.758", "N 7.889 6.071 -1.982", "Al 4.646 0.029 -1.712", "N 7.887 0.243 -1.966", "Al 4.665 3.175 -1.808", "N 7.786 3.176 -1.881", "Al 2.074 7.840 -0.991", "N 0.048 7.903 -0.994", "Al 2.132 1.660 -0.986", "N 0.221 1.619 -0.982", "Al 2.181 4.749 -0.924", "N 0.265 4.727 -0.935", "Y 7.461 7.900 -0.921", "N 5.166 7.900 -0.853", "Al 7.198 1.651 -1.008", "N 5.259 1.620 -0.902", "Al 7.164 4.687 -1.006", "N 5.232 4.731 -0.909", "Al 0.234 7.840 0.954", "N 2.095 7.643 0.833", "Al 0.286 1.658 0.919", "N 2.174 1.824 0.851", "Al 0.345 4.740 0.969", "N 2.268 4.739 0.969", "Al 5.417 7.898 1.045", "N 7.334 7.899 1.285", "Al 5.450 1.621 0.967", "N 7.383 1.614 0.886", "Al 5.368 4.744 0.964", "N 7.299 4.732 0.880", "Y 2.765 9.476 1.773", "N -0.176 9.509 1.853", "Al 2.874 3.214 1.829", "N -0.281 3.192 1.849", "Al 2.847 6.268 1.812", "N -0.290 6.280 1.883", "Al 7.917 9.587 1.880", "N 4.955 9.532 1.827", "Al 7.896 3.192 1.803", "N 4.791 3.167 1.845", "Al 7.878 6.208 1.872", "N 4.738 6.318 1.827"]}, "run_times": ["r²SCAN+rVV10 relaxation of the unit cell, with starts or steps proposed by the learned potential PET-MAD, and its Berry phases (4 atoms): 26 s on 8 vCPUs (AMD EPYC).", "r²SCAN+rVV10 relaxations and elastic bands of a clean wall in the DFT code, with starts or steps proposed by the learned potential PET-MAD (36 atoms): 259 s on 8 vCPUs (AMD EPYC).", "r²SCAN+rVV10 single points, with a search for lower electronic states, 2 runs (36 to 216 atoms): 39 to 1,846 s each on 8 vCPUs (AMD EPYC).", "r²SCAN+rVV10 relaxations of the alloy's two single domains, in the DFT code, with starts or steps proposed by the learned potential PET-MAD (216 atoms): 298 s on 8 vCPUs (AMD EPYC).", "r²SCAN+rVV10 relaxations of the alloy with the wall at one place, in the DFT code, with starts or steps proposed by the learned potential PET-MAD, 5 runs (216 atoms): 161 to 197 s each on 8 vCPUs (AMD EPYC).", "r²SCAN+rVV10 elastic bands of one step of the wall, in the DFT code, with starts or steps proposed by the learned potential PET-MAD, 3 runs (216 atoms): 1,243 to 2,484 s each on 8 vCPUs (AMD EPYC).", "r²SCAN relaxation of the unit cell, with starts or steps proposed by the learned potential PET-MAD, and its Berry phases (4 atoms): 22 s on 8 vCPUs (AMD EPYC).", "r²SCAN single points, with a search for lower electronic states (216 atoms): 1,305 s on 8 vCPUs (AMD EPYC).", "PBEsol relaxation of the unit cell, with starts or steps proposed by the learned potential PET-MAD, and its Berry phases (4 atoms): 20 s on 8 vCPUs (AMD EPYC).", "PBEsol single points, with a search for lower electronic states (216 atoms): 349 s on 8 vCPUs (AMD EPYC).", "LDA relaxation of the unit cell, with starts or steps proposed by the learned potential PET-MAD, and its Berry phases (4 atoms): 17 s on 8 vCPUs (AMD EPYC).", "LDA single points, with a search for lower electronic states (216 atoms): 279 s on 8 vCPUs (AMD EPYC).", "HSE06 relaxation of the unit cell, with starts or steps proposed by the learned potential PET-MAD (4 atoms): 19 s on 8 vCPUs (AMD EPYC).", "HSE06 single points, with a search for lower electronic states (216 atoms): 146 s on one H200."]}